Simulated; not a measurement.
{"formula": "Ag3BiSe4", "space_group": "I-42m", "property": "relaxed structure and formation energy", "method": {"name": "r²SCAN+rVV10", "program": "dft"}, "notes": ["A learned potential took the relaxation's first steps, and DFT finished it. No distortion of lower symmetry was looked for, except any that an order of spins or orbitals brings, so the crystal may be unstable against one.", "The values with spin–orbit coupling rest on a further run, with no atom moved. All the others leave it out. In our tests on four compounds of Pb, formation energies lay 0.12 eV per atom below measured enthalpies on average without the coupling, and 0.03 below with it.", "The hull is built from a list of measured and predicted phases of these elements, in the same method. Most of those were relaxed by a learned potential and then loosely by DFT, which in a few left the potential's cell as it was.", "In our tests the cohesive energies of 22 transition metals missed by 0.4 eV per atom on average, and a compound carries its elements' errors in proportion.", "Without spin–orbit coupling, which lowers free atoms of Tl, Pb, Bi and Po, the cohesive energy is too high.", "The states at the Fermi level are averaged over about 0.1 eV.", "A label such as Ag1 counts that element's sites, in the structure's order.", "The formation energy is relative to fcc Ag, rhombohedral Bi and trigonal Se."], "caution": "Some of these results are doubtful; see the notes after them.", "structure": {"cell": {"a": 6.072, "c": 12.057}, "sites": [["Ag", "2a", 0, 0, 0], ["Ag", "4d", 0, 0.5, 0.25], ["Bi", "2b", 0, 0, 0.5], ["Se", "8i", 0.2429, 0.2429, 0.1294]], "relaxed_in": "r²SCAN+rVV10", "before_relaxation": {"source": "a calculated one from the Alexandria database", "space_group": "I-42m", "cell": {"a": 6.167, "c": 12.276}, "sites": [["Ag", "2a", 0, 0, 0], ["Ag", "4d", 0, 0.5, 0.25], ["Bi", "2b", 0, 0, 0.5], ["Se", "8i", 0.2423, 0.2423, 0.1295]]}}, "values": {"formation_energy_eV_per_atom": -0.07, "energy_above_hull_meV_per_atom": 148, "cohesive_energy_eV_per_atom": 2.93, "band_gap_eV": 0.0, "states_at_fermi_level_per_eV_per_atom": 0.45, "unenhanced_sommerfeld_coefficient_mJ_per_K2_per_mol_of_atoms": 1.06, "density_g_per_cm3": 6.34, "volume_Å3_per_atom": 27.78, "magnetic_order": "none", "formation_energy_with_spin_orbit_eV_per_atom": -0.046, "band_gap_with_spin_orbit_eV": 0.0, "states_at_fermi_level_with_spin_orbit_per_eV_per_atom": 0.43, "dimensions_of_bonding": 3, "is_polar": false, "nearest_neighbours_Å": {"Ag–Se": 2.59, "Bi–Se": 2.7}, "neighbours": {"Ag1": "4 Se at 2.60 Å [AgSe₄ tetrahedron]", "Ag2": "4 Se at 2.59 Å [AgSe₄ tetrahedron]", "Bi": "4 Se at 2.70 Å [BiSe₄ tetrahedron]", "Se": "3 Ag (2 at 2.59 and 1 at 2.60 Å) and 1 Bi at 2.70 Å"}, "lowest_mixture_of_other_formulas": [{"formula": "AgBiSe2", "space_group": "R-3m", "share_of_atoms": 0.5, "formation_energy_eV_per_atom": -0.33, "structure_is_from": "the Materials Project"}, {"formula": "AgSe2", "space_group": "Pa-3", "share_of_atoms": 0.25, "formation_energy_eV_per_atom": -0.088, "structure_is_by_analogy": true}, {"formula": "Ag2Se", "space_group": "P2_12_12_1", "share_of_atoms": 0.25, "formation_energy_eV_per_atom": -0.125, "structure_is_from": "the Materials Project"}], "energy_above_that_mixture_meV_per_atom": 148}, "notes_on_the_results": {"notes": ["Through its 4 Se, each Ag shares corners with 8 Ag (Ag–Se–Ag 111 to 112°) and 4 Bi. Through its 4 Se, Bi shares corners with 12 Ag.", "Another structure of this formula, one from Alexandria in space group C2/m, lies 121 meV per atom below the crystal. That structure has a formation energy of −0.191 eV per atom and 22.6 Å³ per atom, and is listed with 8 atoms in its primitive cell. On its own mesh of k-points, that structure's gap is zero in r²SCAN+rVV10.", "No lower state came from starting with parallel spins."], "on_the_method": {"known_error": "On compounds with a large volume per atom in our tests, it missed measured formation enthalpies by 0.06 eV per atom and volumes by 1.7% on average. Its competing phases and elements may have used any of our builds. Put on one zero, their energies agreed within 0.13 meV per atom in nine of ten, but about one magnetic run in fifty ended in another state."}}, "run_times": {"relaxation_and_ground_state": ["The learned potential PET-MAD, first guess at the structure, which DFT may not use (8 atoms): 13 s on 4 vCPUs (AMD EPYC).", "r²SCAN+rVV10 single point, 5 runs (8 atoms): from 8 s (147 k-points, light settings) to 31 s (147 k-points, spin-polarised, light settings) on 4 vCPUs, summing to 83 s.", "r²SCAN+rVV10 relaxation (8 atoms, 200 k-points, 5 steps): 11 s on 16 vCPUs (AMD EPYC).", "r²SCAN+rVV10 single point with band energies (8 atoms, 200 k-points, bands at 112 k-points): 15 s on 16 vCPUs (AMD EPYC).", "r²SCAN+rVV10 single point with density of states (8 atoms, 75 k-points, 600-point k-mesh for the density of states): 41 s on 4 vCPUs (Intel Xeon).", "r²SCAN+rVV10+SOC single point with density of states (8 atoms, 75 k-points, 600-point k-mesh for the density of states): 22 s on 16 vCPUs (AMD EPYC).", "Together these used 22 vCPU-minutes."]}}